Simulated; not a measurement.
{"formula": "Ca4P2O", "space_group": "I4/mmm", "property": "quasiparticle band gap", "method": {"name": "G₀W₀ from r²SCAN, without phonons or spin–orbit coupling", "program": "dft", "known_error": "In our tests on 25 oxides such as SnO₂, CaO and LaAlO₃, G₀W₀ from r²SCAN missed 12 measured band gaps by 0.4 eV on average, either way, and lay 0.3 above 13 edges of absorption."}, "notes": ["Excitons absorb light below this gap: by some tens of meV in a covalent semiconductor, by up to several tenths of an eV in an oxide, and by 1 to 4 eV where molecular ions or separate groups, such as NO₂⁻ or VO₄³⁻, hold them.", "The DFT code gives the quasiparticle levels, and our own scripts extrapolate them in plane waves and k-points and interpolate them onto a denser mesh of k-points.", "Coordinates of k are in the reciprocal axes of the conventional cell."], "structure": {"cell": {"a": 4.486, "c": 15.042}, "sites": [["Ca", "4c", 0, 0.5, 0], ["Ca", "4e", 0, 0, 0.1732], ["P", "4e", 0, 0, 0.3638], ["O", "2a", 0, 0, 0]], "relaxed_in": "r²SCAN", "starting_structure": "a calculated one from the Materials Project"}, "values": {"band_gap_eV": 2.63, "gap_type": "indirect", "valence_top_at": "Γ", "conduction_bottom_at": "zone-boundary point k = (0, 0, 1)", "least_direct_gap_eV": 2.89, "least_direct_gap_at": "near k = (0, 0, 0.67)", "numerical_error_eV": 0.06, "quasiparticle_weight_at_valence_top": 0.76, "quasiparticle_weight_at_conduction_bottom": 0.79, "gap_between_the_same_states_in_r²SCAN_eV": 1.62, "gap_between_the_same_states_with_bare_exchange_eV": 7.8}, "ground_state": {"method": "r²SCAN", "program": "dft", "energy_above_hull_meV_per_atom": 0, "band_gap_eV": 1.62, "magnetic_order": "none"}, "notes_on_the_results": {"notes": ["On 72 k-points, with the screening and the empty bands cut off at 100 eV, G₀W₀'s gap is an unconverged 2.57 eV. Extrapolating the mesh, from 32 and 72 points, changes that by +0.01 eV. Extrapolating the basis, by runs with harder PAW files and cutoffs of up to 260 eV on a coarser mesh, and by a remainder that is fitted to higher cutoffs in small cells, changes it by +0.05 eV. The numerical error is about ±0.06 eV, mostly from the basis."]}, "run_times": {"this_property": ["G₀W₀@r²SCAN quasiparticle energies with their ground state, 6 runs (7 atoms): from 8 s (2×2×2 k-mesh, 372 bands, 100 eV screening cutoff) to 51 s (2×2×2 k-mesh, 1,469 bands, 260 eV screening cutoff) on 4 vCPUs (AMD EPYC), summing to 2.3 min.", "r²SCAN single point with band energies (7 atoms, 75 k-points, bands at 14 k-points): 6 s on 4 vCPUs (AMD EPYC).", "Together these used 9.5 vCPU-minutes."]}}